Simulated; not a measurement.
{"material": "amorphous ZrO₂ on monolayer MoTe₂", "family": "amorphous insulators on monolayer channels", "design": {"channel": "MoTe2", "host": "Zr", "guest": "Zr", "share": 0.4, "nitrogen": 0}, "what": "one periodic stack of amorphous ZrO₂ and monolayer MoTe₂, with two interfaces", "formula": "Mo12Zr45H8O94Te24", "method": "A stack is periodic, with one perfect trigonal prismatic sheet of 12 formula units between the two faces of a film of the insulator. The film was melted and quenched alone by the learned potential PET-MAD, with every mass set to 25 u, and four hydrogens on each face, which extra anions balance (two H₂O in an oxide). Restraints kept it within 21 Å, the anions apart, and each hydrogen on an anion near its face. That potential, with D3's dispersion, laid the sheet on the film and set the stack's height. Then r²SCAN+rVV10 relaxed its atoms for up to about eight steps at Γ, and r²SCAN at one other k-point lined up the sheet and the film's middle by the potentials at their atoms. The insulator's edges are medians over 6 cells of the glass alone, which PET-MAD quenched and r²SCAN relaxed. They are from PBE0 with 1/ε∞ of exact exchange, in one snapshot of PET-MAD's zero-point and 300 K vibrations. The sheet is cut from the 2H crystal, as r²SCAN+rVV10 relaxes that. Its edges are the free sheet's in HSE06, each moved as spin–orbit coupling moves r²SCAN's. The code is our DFT code, but for the crystal, the spin–orbit shifts and the glass's ε∞, which are VASP's.", "check_against_measurements": {"summary": "This method failed its check, against 20 barriers for holes by photoemission on MoS₂ and WS₂ of one or more layers. A change of insulator was 1.31 eV off (root mean square), where 0.5 was allowed and predicting no change gives 1.28. The values were 1.0 eV off, and the worst, one each of TiO₂ and ZnO, 2.5 eV. Three changes of channel on silica were 0.95 eV off, against 0.57. Six conduction edges by internal photoemission were from 0.4 eV too low to 1.4 eV too high. These figures are from before hydrogen was tethered to the anions in the melt. The channel's gap, which the barrier for electrons subtracts, is unchecked, as are the density, the permittivity and the bonds.", "properties": {}}, "caveats": ["The barriers rest on the dipoles of the film's faces, which the potential and the assumed amount of hydrogen set, and the standard errors leave that out. The potential feels no long-range field, and nothing keeps a film unpolarised. So a stack's barriers are for the film's middle, between faces whose own can differ by 2 eV. An insulator that is grown on a sheet may meet it quite differently, and its screening of the sheet's gap isn't included.", "A stack has a gap if r²SCAN gives it over 0.3 eV at its one k-point. The others are averaged in, and the mean is unsound if they are the majority.", "By our own rule, a cell is partly crystallised if its cations' strongest Bragg peak is over half a perfect crystal's. Glassy ones have 0.15 to 0.4 of it, and some lie between.", "The hybrid's gaps of these glasses can miss those of real films by about 2 eV either way. Silica's is 9.9 eV against a measured 8.9 (Afanas'ev and Stesmans, 2000).", "The quick quench leaves defects in some films, such as molecules of water, or silicon with under four anions."], "this_stack": {"electron_barrier_ev": 1.518, "hole_barrier_ev": 2.557, "r2scan_gap_at_one_k_point_ev": 1.508}, "mean_of_all_stacks": {"electron_barrier_ev": 1.382, "hole_barrier_ev": 2.693, "percent_with_a_gap": 100.0}, "partly_crystallised": false, "strongest_bragg_peak_of_the_cations": 0.486, "closest_pair_across_without_hydrogen": {"atoms": "Te–O", "angstrom": 3.02}, "hydrogens_on_no_anion": 0, "oxygens_with_two_or_more_hydrogens": 0, "quench_ps": 14.4, "structure_from_learned_potential": {"lattice_angstrom": [[12.271, 0.0, 0.0], [-6.135, 10.627, 0.0], [0.0, 0.0, 22.659]], "sites_fractional": [["Mo", 0.1477, 0.6385, 0.0875], ["Te", 0.8111, 0.302, 0.0088], ["Te", 0.8124, 0.3047, 0.166], ["Mo", 0.3134, 0.9717, 0.0875], ["Te", 0.9787, 0.64, 0.0116], ["Te", 0.979, 0.6381, 0.1665], ["Mo", 0.1477, 0.1401, 0.0872], ["Te", 0.8154, 0.8078, 0.0074], ["Te", 0.8119, 0.8059, 0.1663], ["Mo", 0.3116, 0.4707, 0.0857], ["Te", 0.9803, 0.1394, 0.0079], ["Te", 0.9804, 0.1395, 0.1661], ["Mo", 0.4799, 0.8056, 0.0868], ["Te", 0.1449, 0.4717, 0.0071], ["Te", 0.1466, 0.4715, 0.1661], ["Mo", 0.4785, 0.3051, 0.0857], ["Te", 0.1474, 0.9732, 0.0087], ["Te", 0.1477, 0.9737, 0.1668], ["Mo", 0.6471, 0.6399, 0.0854], ["Te", 0.3121, 0.3048, 0.0063], ["Te", 0.3138, 0.3064, 0.166], ["Mo", 0.8129, 0.9726, 0.0872], ["Te", 0.4793, 0.6387, 0.0068], ["Te", 0.4782, 0.6365, 0.1641], ["Mo", 0.6445, 0.1371, 0.0874], ["Te", 0.3134, 0.8049, 0.008], ["Te", 0.3136, 0.8051, 0.167], ["Mo", 0.8108, 0.47, 0.0869], ["Te", 0.4785, 0.1371, 0.0069], ["Te", 0.4784, 0.1392, 0.1657], ["Mo", 0.9799, 0.808, 0.0883], ["Te", 0.6465, 0.4718, 0.0063], ["Te", 0.6452, 0.4725, 0.1637], ["Mo", 0.9799, 0.3057, 0.0873], ["Te", 0.6463, 0.9721, 0.0073], ["Te", 0.6459, 0.9718, 0.1667], ["Zr", 0.1016, 0.0996, 0.5225], ["Zr", 0.2513, 0.2512, 0.7879], ["Zr", 0.6365, 0.0258, 0.5048], ["O", 0.7219, 0.957, 0.566], ["Zr", 0.1637, 0.9101, 0.3895], ["Zr", 0.0016, 0.5262, 0.4411], ["Zr", 0.2414, 0.4278, 0.5259], ["O", 0.7687, 0.6236, 0.2998], ["O", 0.8748, 0.2627, 0.7602], ["O", 0.2064, 0.1956, 0.7018], ["O", 0.3606, 0.4367, 0.7977], ["O", 0.0184, 0.2088, 0.3727], ["Zr", 0.9612, 0.6102, 0.8746], ["Zr", 0.5556, 0.925, 0.7446], ["Zr", 0.0864, 0.5706, 0.6131], ["O", 0.7982, 0.5204, 0.6732], ["O", 0.5654, 0.9969, 0.8255], ["O", 0.0434, 0.8253, 0.8786], ["O", 0.1515, 0.9372, 0.7114], ["Zr", 0.7761, 0.0247, 0.6526], ["O", 0.7831, 0.8338, 0.3683], ["Zr", 0.5433, 0.0935, 0.6257], ["O", 0.08, 0.0585, 0.8], ["O", 0.315, 0.5082, 0.4435], ["O", 0.6378, 0.2838, 0.6531], ["O", 0.0708, 0.3913, 0.4775], ["O", 0.1624, 0.394, 0.7004], ["O", 0.8857, 0.6641, 0.8094], ["O", 0.4038, 0.6985, 0.8589], ["O", 0.8591, 0.8876, 0.803], ["O", 0.0629, 0.6096, 0.5258], ["Zr", 0.4413, 0.3381, 0.5707], ["Zr", 0.6075, 0.4188, 0.7123], ["O", 0.6036, 0.1725, 0.4617], ["O", 0.1273, 0.7506, 0.7781], ["Zr", 0.7288, 0.7696, 0.7401], ["O", 0.4614, 0.9939, 0.544], ["O", 0.8724, 0.4115, 0.5924], ["O", 0.9002, 0.2249, 0.6362], ["O", 0.8258, 0.4399, 0.8981], ["Zr", 0.3086, 0.1073, 0.6841], ["O", 0.132, 0.649, 0.8979], ["O", 0.8321, 0.5361, 0.5002], ["O", 0.5083, 0.9309, 0.3234], ["O", 0.3519, 0.0667, 0.3925], ["Zr", 0.1008, 0.2512, 0.648], ["Zr", 0.6868, 0.3672, 0.4551], ["O", 0.9495, 0.0021, 0.467], ["O", 0.264, 0.3172, 0.5912], ["O", 0.5543, 0.731, 0.3026], ["O", 0.7419, 0.382, 0.7588], ["O", 0.1892, 0.2628, 0.468], ["Zr", 0.066, 0.4089, 0.7667], ["Zr", 0.0187, 0.8596, 0.6372], ["O", 0.9096, 0.7838, 0.7134], ["O", 0.7093, 0.8162, 0.656], ["O", 0.1535, 0.0816, 0.3875], ["O", 0.4555, 0.7142, 0.3988], ["O", 0.6739, 0.1073, 0.6909], ["O", 0.1258, 0.8269, 0.5778], ["Zr", 0.7838, 0.313, 0.833], ["O", 0.64, 0.582, 0.7464], ["O", 0.9494, 0.9349, 0.5754], ["O", 0.8437, 0.7533, 0.4709], ["Zr", 0.4351, 0.0897, 0.825], ["O", 0.3099, 0.1582, 0.5063], ["O", 0.7453, 0.9742, 0.7425], ["O", 0.6518, 0.8365, 0.4659], ["O", 0.5384, 0.896, 0.6498], ["O", 0.9919, 0.4732, 0.6952], ["O", 0.0066, 0.6993, 0.4192], ["O", 0.4201, 0.0396, 0.7376], ["O", 0.8462, 0.3497, 0.4629], ["O", 0.3669, 0.7929, 0.7531], ["O", 0.619, 0.6845, 0.5528], ["O", 0.9953, 0.8681, 0.3527], ["O", 0.823, 0.1461, 0.8554], ["Zr", 0.3039, 0.7128, 0.3595], ["Zr", 0.511, 0.7213, 0.6184], ["O", 0.6338, 0.3108, 0.2729], ["O", 0.9557, 0.0842, 0.6933], ["O", 0.4198, 0.169, 0.607], ["O", 0.7696, 0.5015, 0.3873], ["Zr", 0.2432, 0.8124, 0.6983], ["O", 0.0835, 0.264, 0.8047], ["Zr", 0.5024, 0.6305, 0.4763], ["Zr", 0.5299, 0.0932, 0.3837], ["Zr", 0.6242, 0.4343, 0.3249], ["O", 0.4345, 0.4411, 0.5063], ["Zr", 0.9131, 0.2814, 0.5443], ["O", 0.8734, 0.6963, 0.5853], ["O", 0.3253, 0.165, 0.8333], ["Zr", 0.7835, 0.8399, 0.5303], ["O", 0.6079, 0.3652, 0.5318], ["Zr", 0.932, 0.5966, 0.7368], ["O", 0.2653, 0.5417, 0.3265], ["O", 0.5061, 0.4757, 0.2861], ["Zr", 0.8573, 0.2264, 0.3947], ["O", 0.2346, 0.825, 0.3412], ["Zr", 0.2896, 0.9939, 0.5518], ["O", 0.7066, 0.2158, 0.3537], ["O", 0.9972, 0.4102, 0.3715], ["O", 0.3233, 0.9233, 0.8629], ["O", 0.5469, 0.9585, 0.4257], ["O", 0.3828, 0.6187, 0.5493], ["Zr", 0.1578, 0.3896, 0.3933], ["Zr", 0.3195, 0.2239, 0.4173], ["Zr", 0.7565, 0.4971, 0.5851], ["O", 0.1504, 0.9156, 0.4798], ["O", 0.2547, 0.6899, 0.6426], ["Zr", 0.8418, 0.704, 0.3849], ["O", 0.1741, 0.0486, 0.604], ["Zr", 0.8076, 0.312, 0.681], ["O", 0.9674, 0.4967, 0.8077], ["O", 0.106, 0.4207, 0.588], ["Zr", 0.6342, 0.8676, 0.3749], ["Zr", 0.0221, 0.873, 0.7908], ["Zr", 0.4358, 0.5425, 0.3446], ["O", 0.5744, 0.5782, 0.4039], ["O", 0.2176, 0.5694, 0.7924], ["O", 0.5268, 0.3104, 0.3949], ["O", 0.8212, 0.141, 0.4783], ["O", 0.0525, 0.6991, 0.6682], ["O", 0.4353, 0.6081, 0.6819], ["O", 0.6999, 0.1578, 0.573], ["O", 0.3329, 0.9577, 0.639], ["O", 0.0218, 0.1874, 0.5601], ["Zr", 0.9256, 0.0842, 0.785], ["Zr", 0.3923, 0.6012, 0.7699], ["Zr", 0.2628, 0.7454, 0.8392], ["O", 0.791, 0.0417, 0.3645], ["O", 0.5668, 0.766, 0.7716], ["O", 0.1855, 0.6257, 0.4199], ["O", 0.6051, 0.2213, 0.8529], ["Zr", 0.9911, 0.733, 0.5119], ["O", 0.3054, 0.351, 0.3637], ["O", 0.4343, 0.2731, 0.7287], ["O", 0.575, 0.4606, 0.6269], ["Zr", 0.9518, 0.0135, 0.3815], ["H", 0.6004, 0.737, 0.2673], ["H", 0.7516, 0.6718, 0.2717], ["H", 0.6791, 0.2738, 0.293], ["H", 0.5133, 0.9337, 0.2808], ["H", 0.1281, 0.8754, 0.8938], ["H", 0.488, 0.7658, 0.8665], ["H", 0.8239, 0.1215, 0.8958], ["H", 0.649, 0.0451, 0.8434]]}, "structure_after_r2scan": {"lattice_angstrom": [[12.271, 0.0, 0.0], [-6.135, 10.627, 0.0], [0.0, 0.0, 22.659]], "sites_fractional": [["Mo", 0.1378, 0.6193, 0.0879], ["Te", 0.7966, 0.2826, 0.0079], ["Te", 0.7988, 0.2858, 0.1678], ["Mo", 0.2947, 0.9476, 0.0892], ["Te", 0.9647, 0.6214, 0.0138], ["Te", 0.9646, 0.6185, 0.1652], ["Mo", 0.1368, 0.1208, 0.0884], ["Te", 0.8008, 0.7886, 0.0062], ["Te", 0.7958, 0.7865, 0.1669], ["Mo", 0.2929, 0.4469, 0.0866], ["Te", 0.9667, 0.1205, 0.0098], ["Te", 0.9652, 0.1198, 0.1656], ["Mo", 0.4654, 0.7893, 0.0873], ["Te", 0.1308, 0.4527, 0.0063], ["Te", 0.1321, 0.4518, 0.1681], ["Mo", 0.4638, 0.2896, 0.0872], ["Te", 0.1339, 0.9545, 0.0095], ["Te", 0.1322, 0.9538, 0.1694], ["Mo", 0.6359, 0.6206, 0.0852], ["Te", 0.2976, 0.285, 0.0065], ["Te", 0.299, 0.2872, 0.1684], ["Mo", 0.7952, 0.95, 0.0871], ["Te", 0.4638, 0.6185, 0.0083], ["Te", 0.4641, 0.6171, 0.1631], ["Mo", 0.6339, 0.1185, 0.0882], ["Te", 0.2998, 0.7869, 0.0082], ["Te", 0.2997, 0.7842, 0.169], ["Mo", 0.7926, 0.4463, 0.087], ["Te", 0.4632, 0.1174, 0.0102], ["Te", 0.4639, 0.1195, 0.1661], ["Mo", 0.9651, 0.7928, 0.0888], ["Te", 0.6309, 0.4511, 0.0056], ["Te", 0.632, 0.4555, 0.1647], ["Mo", 0.9655, 0.29, 0.0876], ["Te", 0.6315, 0.9532, 0.0071], ["Te", 0.6318, 0.9522, 0.1673], ["Zr", 0.1051, 0.0984, 0.5192], ["Zr", 0.2508, 0.2558, 0.7878], ["Zr", 0.6381, 0.0298, 0.5027], ["O", 0.7294, 0.9666, 0.5663], ["Zr", 0.1635, 0.9155, 0.3905], ["Zr", 0.002, 0.5319, 0.4442], ["Zr", 0.2463, 0.4317, 0.5258], ["O", 0.7711, 0.6273, 0.3], ["O", 0.881, 0.2655, 0.7601], ["O", 0.2112, 0.1994, 0.7023], ["O", 0.3649, 0.4412, 0.7964], ["O", 0.0212, 0.2152, 0.3732], ["Zr", 0.9616, 0.6117, 0.8757], ["Zr", 0.5591, 0.9322, 0.745], ["Zr", 0.0936, 0.5753, 0.6124], ["O", 0.8062, 0.521, 0.6748], ["O", 0.5696, 0.0017, 0.8264], ["O", 0.0474, 0.8285, 0.8778], ["O", 0.1572, 0.9423, 0.7125], ["Zr", 0.7789, 0.0316, 0.6532], ["O", 0.7828, 0.8386, 0.3681], ["Zr", 0.5508, 0.1031, 0.6242], ["O", 0.0804, 0.0637, 0.8006], ["O", 0.3189, 0.515, 0.4432], ["O", 0.649, 0.2953, 0.6474], ["O", 0.0735, 0.395, 0.4786], ["O", 0.1643, 0.393, 0.7019], ["O", 0.8903, 0.668, 0.8089], ["O", 0.4075, 0.7011, 0.8586], ["O", 0.8615, 0.8914, 0.8018], ["O", 0.0686, 0.618, 0.5267], ["Zr", 0.4475, 0.3452, 0.5705], ["Zr", 0.6144, 0.424, 0.7121], ["O", 0.6051, 0.1752, 0.4612], ["O", 0.133, 0.7531, 0.7771], ["Zr", 0.7318, 0.7736, 0.7393], ["O", 0.4665, 0.9994, 0.5441], ["O", 0.8814, 0.4164, 0.592], ["O", 0.9055, 0.23, 0.6364], ["O", 0.8272, 0.4399, 0.8978], ["Zr", 0.3139, 0.1117, 0.6846], ["O", 0.1326, 0.6498, 0.8966], ["O", 0.8384, 0.539, 0.4993], ["O", 0.5203, 0.9471, 0.321], ["O", 0.3528, 0.0732, 0.3935], ["Zr", 0.1056, 0.2539, 0.647], ["Zr", 0.6905, 0.3704, 0.4538], ["O", 0.9475, 0.0062, 0.4649], ["O", 0.2699, 0.3231, 0.5919], ["O", 0.5532, 0.7344, 0.3023], ["O", 0.7378, 0.374, 0.7579], ["O", 0.1939, 0.2685, 0.4689], ["Zr", 0.0699, 0.4133, 0.7675], ["Zr", 0.0257, 0.8618, 0.6373], ["O", 0.9158, 0.7878, 0.7133], ["O", 0.7138, 0.8241, 0.6564], ["O", 0.1544, 0.0872, 0.3899], ["O", 0.4574, 0.721, 0.3987], ["O", 0.6785, 0.1171, 0.6906], ["O", 0.1351, 0.833, 0.5772], ["Zr", 0.7845, 0.3134, 0.8334], ["O", 0.6447, 0.5864, 0.7458], ["O", 0.957, 0.9232, 0.5678], ["O", 0.8398, 0.7522, 0.4715], ["Zr", 0.4391, 0.0917, 0.8258], ["O", 0.316, 0.1656, 0.5064], ["O", 0.7475, 0.9817, 0.7431], ["O", 0.6534, 0.8499, 0.4645], ["O", 0.5454, 0.905, 0.6505], ["O", 0.0005, 0.4802, 0.6955], ["O", 0.0094, 0.7073, 0.4207], ["O", 0.425, 0.0395, 0.7385], ["O", 0.849, 0.3524, 0.4638], ["O", 0.3721, 0.7957, 0.7531], ["O", 0.623, 0.6979, 0.5515], ["O", 0.9962, 0.8731, 0.3526], ["O", 0.8229, 0.1491, 0.8561], ["Zr", 0.3036, 0.7156, 0.3607], ["Zr", 0.513, 0.7287, 0.6177], ["O", 0.6283, 0.306, 0.2712], ["O", 0.9588, 0.0876, 0.6934], ["O", 0.4241, 0.1743, 0.6067], ["O", 0.7718, 0.5065, 0.3871], ["Zr", 0.251, 0.8185, 0.6984], ["O", 0.0858, 0.269, 0.8073], ["Zr", 0.5044, 0.6398, 0.4761], ["Zr", 0.5297, 0.0985, 0.3823], ["Zr", 0.6286, 0.4361, 0.3229], ["O", 0.438, 0.4513, 0.5082], ["Zr", 0.9159, 0.2811, 0.5442], ["O", 0.8829, 0.6909, 0.5885], ["O", 0.326, 0.1641, 0.8274], ["Zr", 0.7867, 0.8529, 0.5262], ["O", 0.6111, 0.371, 0.5297], ["Zr", 0.9427, 0.6058, 0.7367], ["O", 0.2669, 0.5452, 0.3274], ["O", 0.5089, 0.4785, 0.2885], ["Zr", 0.8601, 0.2329, 0.3942], ["O", 0.2416, 0.8347, 0.3445], ["Zr", 0.295, 0.0004, 0.5523], ["O", 0.7094, 0.2275, 0.3559], ["O", 0.9996, 0.4167, 0.3731], ["O", 0.3267, 0.9254, 0.863], ["O", 0.5441, 0.962, 0.4243], ["O", 0.3849, 0.6264, 0.549], ["Zr", 0.1592, 0.3959, 0.3938], ["Zr", 0.3236, 0.2301, 0.4172], ["Zr", 0.7621, 0.4958, 0.5855], ["O", 0.1478, 0.9279, 0.4812], ["O", 0.2621, 0.6956, 0.6426], ["Zr", 0.842, 0.7085, 0.3851], ["O", 0.1768, 0.0529, 0.6043], ["Zr", 0.8149, 0.3198, 0.6813], ["O", 0.9681, 0.499, 0.8073], ["O", 0.1121, 0.4239, 0.5889], ["Zr", 0.6354, 0.8757, 0.3721], ["Zr", 0.0251, 0.8792, 0.7912], ["Zr", 0.4376, 0.5463, 0.346], ["O", 0.5773, 0.5861, 0.4056], ["O", 0.2221, 0.5736, 0.7921], ["O", 0.5294, 0.3148, 0.394], ["O", 0.8231, 0.1435, 0.4766], ["O", 0.0612, 0.7062, 0.6674], ["O", 0.4409, 0.6146, 0.6811], ["O", 0.7063, 0.1634, 0.5715], ["O", 0.3388, 0.9645, 0.6391], ["O", 0.0238, 0.1843, 0.5598], ["Zr", 0.9269, 0.0902, 0.7852], ["Zr", 0.3973, 0.6066, 0.7694], ["Zr", 0.266, 0.7475, 0.8397], ["O", 0.7937, 0.0487, 0.3621], ["O", 0.5716, 0.7716, 0.7712], ["O", 0.1863, 0.6295, 0.4209], ["O", 0.6066, 0.2244, 0.8547], ["Zr", 0.9915, 0.7411, 0.5133], ["O", 0.3067, 0.3556, 0.3641], ["O", 0.4433, 0.2771, 0.7252], ["O", 0.5831, 0.4668, 0.6262], ["Zr", 0.9525, 0.0192, 0.379], ["H", 0.5981, 0.7375, 0.2669], ["H", 0.7553, 0.6747, 0.2706], ["H", 0.6766, 0.2714, 0.2904], ["H", 0.5257, 0.9515, 0.2784], ["H", 0.1311, 0.8793, 0.8942], ["H", 0.4921, 0.7673, 0.867], ["H", 0.8275, 0.1299, 0.8971], ["H", 0.6522, 0.0477, 0.8455]]}, "definitions": "The barrier for holes is the channel's valence edge less the insulator's, and that for electrons is the insulator's conduction edge less the channel's. By our own rule, the glass's valence edge passes over one filled level for every 20 anions, which in oxides usually puts it 0.2 to 0.7 eV under the highest, and with nitrogen can put it further. Its conduction edge passes over up to as many empty levels that are spread over fewer than ten atoms.", "run_times": ["r²SCAN and HSE06 on the channel in our DFT code, 2 runs (3 to 12 atoms): 17 to 235 s each on 16 vCPUs (AMD EPYC, Intel Xeon).", "melt, quench and vibrations of the glass with PET-MAD, 6 runs (99 atoms): 888 to 1,535 s each on 4 vCPUs (AMD EPYC, Intel Xeon).", "r²SCAN relaxation of the glass in our DFT code, 6 runs (99 atoms): 70 to 394 s each on 16 vCPUs (AMD EPYC, Intel Xeon).", "levels of the glass in our DFT code, once with HSE06 and twice with dielectric-dependent PBE0, 6 runs (99 atoms): 195 to 486 s each on 16 vCPUs (AMD EPYC, Intel Xeon).", "melt and quench of the film with PET-MAD, 16 runs (147 atoms): 2,416 to 3,222 s each on 4 vCPUs (AMD EPYC).", "relaxation of the sheet on the film with PET-MAD and D3, 16 runs (183 atoms): 358 to 767 s each on 4 vCPUs (AMD EPYC).", "r²SCAN+rVV10 relaxation of the stack in our DFT code, 16 runs (183 atoms): 97 to 179 s each on 16 vCPUs (AMD EPYC)."]}